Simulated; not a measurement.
{"material": "amorphous SiO₂/largely crystalline HfO₂ with an oxide layer of 75% Tb and 25% Y", "family": "dipole layers between amorphous silica and largely crystalline hafnia", "design": {"dopant": "Tb", "codopant": "Y", "share": 25}, "added_cations_1e14_per_cm2": {"Tb": 5.44, "Y": 1.81}, "method": "Learned potentials made this structure. NEP89 quenched the two films, and PET-MAD relaxed them, and then, with every mass set to 25 u, melted the middle of the stack at 5000 K, held it at 3200 K for 4.5 ps, cooled it to 1400 K in 9 ps and then to 100 K, and relaxed it. r²SCAN in our DFT code at 500 eV (PAW, Γ point, dipole correction) then relaxed it for up to 12 steps, towards 0.12 eV/Å. Atoms tagged 0 stayed where the potentials put them, and those tagged 2 moved as one body. The undoped stacks' and crystalline oxides' values were calculated beforehand in our DFT code, with the same PAW files. A threshold shift is the vacuum step of a blank, which is the same stack with a layer of HfO₂, less this stack's. The learned potential is poor for open 4f shells, so it melted Y in place of Tb, and only the DFT relaxation tells the two apart. There Tb is trivalent, with its 4f electrons held in the core, so their levels are left out of the gap.", "check_against_measurements": "This method missed its check: for six elements, differences between mean shifts were 0.32 V off, where 0.25 was allowed and predicting no change gives 0.44. That supports a large change's direction, and not its size. The other quantities are unchecked. No measured shift was compared for Tb. Measured with Y alone, in other stacks: −0.14 V for 0.1 nm of its oxide, and −0.22 V for 0.7 nm (Zheng et al., IEEE Transactions on Electron Devices, 2022).", "limits": "There is no silicon channel, gate metal or fixed charge, and the layer was put at the interface by hand. The potentials have no explicit long-range electrostatics. PET-MAD's energies favour large dipoles more than r²SCAN's do, so it probably exaggerates differences between layers. The slab's free faces can set its gap. The melt's height is fixed by an assumed volume for each oxide, which the added thickness mostly repeats.", "note": "This is one small glass. Its step scatters from glass to glass by 0.6 to 1.2 V, depending on the layer, so only the mean of many is a prediction. A state's shares are as our DFT code divides it among the atoms, and another division would give other shares.", "caution": "Some of these results are doubtful; see the notes after them.", "zero_of_the_shifts": "The blank only adds HfO₂ to HfO₂, which should shift nothing, yet its vacuum step lies 0.26 ± 0.05 V from that of the stack with no layer, for an unknown cause. So the zero of these shifts is unsure by about that much, and those from the blank were mostly more negative than the measured ones.", "threshold_shift_of_all_cells_V": {"mean": -0.45, "standard_error": 0.07, "cells": 126, "mean_from_the_stack_with_no_layer": -0.193}, "r2SCAN": {"vacuum_step_hafnia_less_silica_eV": -0.865, "slab_gap_eV": 4.243, "highest_filled_state_shares": {"O": 0.94, "Si": 0.01, "Hf": 0.03, "Y": 0.0, "Tb": 0.01}, "lowest_empty_state_shares": {"O": 0.39, "Si": 0.0, "Hf": 0.61, "Y": 0.0, "Tb": 0.0}, "threshold_shift_V": -0.815, "largest_force_left_eV_per_angstrom": 0.152, "dopants": {"Tb": {"effective_coordination_number": 5.38, "oxygen_bond_angstrom": 2.272, "share_of_its_oxygens_on_Si": 0.64, "share_of_its_oxygens_on_Hf": 0.39}, "Y": {"effective_coordination_number": 5.7, "oxygen_bond_angstrom": 2.282, "share_of_its_oxygens_on_Si": 0.23, "share_of_its_oxygens_on_Hf": 0.85}}, "Si_O_Si_bridges": 39, "oxygens_on_one_Si": 18, "O_O_bonds": 0}, "structure_from_the_learned_potentials": {"cell_angstrom": [10.5, 10.5, 29.0], "elements": "O O Si O O Si O Si Si O O O Si O O O O O O O O O O Si O O O O O Si Si O Si Si O O O O Si O O O O Si Si O Si Si Si O O Si Si O Si O O O Si O O O Si O Si O O Si O O O Si O O Hf O O O Hf O Hf O O O O O O Hf O O Hf O O O O O Hf O Hf O Hf O Hf O Hf Hf O Hf Hf Hf O Hf O O Hf O O Hf O Hf O Hf O O O O O O O O Hf Hf O Hf O O O O Hf O Hf O O O Y Tb O Tb Y O O Tb O O Tb O O O Tb O Tb O O O", "tags": "10111001000001111011110001100110010111100010001010000010110100100001101012122121121112211211112112221122221222212121212211221221111211122221121211111111111111111111", "positions_angstrom": [[6.619, 6.574, 10.798], [4.267, 9.809, 8.63], [5.081, 0.914, 15.141], [0.923, 0.478, 12.715], [6.272, 1.267, 16.26], [1.011, 0.326, 6.583], [6.202, 9.382, 6.71], [7.487, 2.402, 16.399], [4.406, 6.244, 7.051], [1.91, 1.123, 5.481], [3.037, 5.492, 7.442], [6.726, 3.792, 5.022], [10.164, 8.204, 6.47], [0.978, 6.849, 10.061], [9.78, 0.307, 10.542], [1.909, 10.054, 10.357], [0.166, 5.056, 11.776], [7.624, 4.59, 7.44], [3.418, 1.461, 9.472], [7.051, 4.451, 12.288], [3.791, 1.13, 16.201], [1.233, 2.077, 10.757], [8.337, 10.475, 7.7], [10.288, 6.881, 9.011], [7.386, 8.302, 8.749], [2.09, 3.89, 9.216], [7.076, 1.222, 11.007], [5.408, 3.419, 7.304], [9.9, 5.67, 8.006], [2.63, 2.678, 10.165], [6.324, 5.916, 12.278], [10.489, 1.35, 7.288], [3.357, 1.663, 6.008], [0.8, 6.569, 11.69], [8.288, 2.269, 6.368], [5.09, 9.81, 14.753], [2.342, 6.691, 12.136], [8.811, 1.571, 16.014], [7.652, 7.739, 10.272], [9.252, 4.658, 5.518], [2.946, 2.609, 7.289], [0.332, 9.541, 5.857], [3.469, 3.176, 11.435], [2.288, 4.052, 7.617], [7.985, 3.82, 6.05], [8.599, 2.178, 9.004], [8.596, 1.466, 10.586], [4.647, 9.438, 7.089], [2.86, 10.478, 9.102], [0.233, 6.815, 5.835], [1.908, 10.267, 7.807], [6.268, 4.406, 8.293], [8.918, 1.454, 7.606], [4.84, 5.424, 5.686], [4.561, 8.344, 15.206], [10.433, 8.205, 8.084], [4.758, 5.617, 12.43], [6.54, 3.893, 9.77], [7.622, 9.087, 7.363], [8.967, 6.749, 9.984], [4.16, 0.255, 6.236], [5.475, 5.844, 8.26], [0.8, 0.503, 11.14], [4.175, 7.852, 6.842], [10.364, 5.351, 6.473], [8.543, 8.26, 6.31], [1.026, 4.237, 6.616], [3.413, 6.136, 13.214], [2.745, 4.872, 13.918], [4.233, 2.712, 5.092], [5.556, 2.693, 18.292], [5.255, 3.833, 5.707], [0.142, 6.083, 18.246], [6.677, 0.835, 23.918], [6.881, 2.538, 19.855], [6.68, 4.335, 23.928], [1.426, 0.833, 23.918], [7.171, 3.764, 15.661], [2.721, 9.576, 23.549], [0.683, 0.854, 20.185], [6.861, 6.082, 19.821], [9.447, 2.583, 22.159], [8.06, 2.76, 17.983], [7.93, 8.642, 11.537], [8.126, 7.63, 19.697], [9.119, 7.835, 23.97], [6.725, 6.082, 21.966], [4.586, 0.873, 18.268], [3.033, 2.244, 18.684], [6.722, 9.585, 21.961], [1.381, 6.152, 19.841], [2.991, 10.038, 18.541], [0.83, 2.84, 14.59], [5.621, 7.815, 20.26], [6.726, 2.592, 21.964], [0.365, 7.836, 20.435], [9.401, 4.423, 18.542], [1.474, 6.079, 21.966], [2.724, 2.579, 23.552], [6.678, 7.836, 23.919], [7.18, 9.414, 19.672], [8.057, 4.346, 20.001], [7.973, 9.582, 23.544], [4.194, 9.578, 22.159], [0.06, 0.833, 22.444], [7.974, 2.581, 23.548], [0.873, 0.696, 16.295], [7.974, 6.082, 23.551], [2.723, 6.077, 23.554], [0.059, 7.832, 22.445], [3.867, 7.829, 23.976], [8.656, 8.115, 13.428], [3.872, 4.327, 23.978], [5.46, 5.867, 18.322], [5.308, 7.829, 22.448], [8.162, 5.85, 17.724], [4.196, 6.08, 22.165], [1.694, 9.505, 16.783], [1.426, 7.829, 23.921], [0.063, 4.332, 22.449], [3.255, 4.429, 16.968], [1.606, 9.39, 19.911], [9.118, 0.83, 23.97], [9.445, 9.583, 22.153], [5.544, 4.267, 20.38], [3.866, 0.824, 23.972], [1.476, 2.589, 21.965], [6.969, 6.759, 13.505], [2.682, 4.548, 19.856], [2.671, 7.587, 19.363], [4.242, 4.218, 18.601], [5.313, 4.332, 22.452], [5.599, 7.529, 16.126], [1.494, 2.738, 19.834], [8.06, 0.802, 19.79], [4.199, 2.582, 22.165], [1.472, 9.58, 21.962], [9.122, 4.33, 23.972], [5.308, 0.83, 22.446], [8.385, 9.39, 17.871], [9.395, 7.709, 17.333], [1.429, 4.332, 23.927], [0.401, 9.381, 18.356], [9.446, 6.082, 22.162], [4.523, 7.879, 18.204], [9.546, 0.786, 18.027], [0.35, 2.92, 18.12], [1.486, 3.547, 12.752], [2.072, 2.763, 16.334], [8.616, 7.306, 15.496], [5.144, 1.811, 13.828], [5.692, 2.662, 11.885], [3.379, 8.56, 16.307], [0.425, 8.23, 16.126], [10.145, 0.93, 14.411], [8.761, 9.879, 14.014], [10.35, 7.536, 12.556], [5.409, 0.988, 20.242], [8.577, 4.453, 10.687], [5.725, 9.697, 18.287], [6.991, 5.911, 15.775], [3.947, 7.44, 14.032], [0.17, 4.343, 20.288], [9.19, 2.637, 11.551]]}, "structure_after_r2SCAN": {"cell_angstrom": [10.5, 10.5, 29.0], "elements": "O O Si O O Si O Si Si O O O Si O O O O O O O O O O Si O O O O O Si Si O Si Si O O O O Si O O O O Si Si O Si Si Si O O Si Si O Si O O O Si O O O Si O Si O O Si O O O Si O O Hf O O O Hf O Hf O O O O O O Hf O O Hf O O O O O Hf O Hf O Hf O Hf O Hf Hf O Hf Hf Hf O Hf O O Hf O O Hf O Hf O Hf O O O O O O O O Hf Hf O Hf O O O O Hf O Hf O O O Y Tb O Tb Y O O Tb O O Tb O O O Tb O Tb O O O", "tags": "10111001000001111011110001100110010111100010001010000010110100100001101012122121121112211211112112221122221222212121212211221221111211122221121211111111111111111111", "positions_angstrom": [[6.552, 6.665, 10.73], [4.267, 9.809, 8.63], [4.779, 1.142, 14.869], [0.849, 0.395, 12.734], [5.911, 1.498, 16.065], [1.011, 0.326, 6.583], [6.202, 9.382, 6.71], [7.096, 2.713, 16.108], [4.406, 6.244, 7.051], [1.91, 1.123, 5.481], [3.037, 5.492, 7.442], [6.726, 3.792, 5.022], [10.164, 8.204, 6.47], [0.992, 6.91, 10.055], [9.823, 0.297, 10.47], [1.936, 10.049, 10.374], [0.01, 5.084, 11.626], [7.624, 4.59, 7.44], [3.403, 1.453, 9.436], [7.162, 4.54, 12.165], [3.449, 1.404, 15.839], [1.268, 2.074, 10.821], [8.337, 10.475, 7.7], [10.288, 6.881, 9.011], [7.386, 8.302, 8.749], [2.007, 3.863, 9.194], [7.033, 1.139, 10.888], [5.408, 3.419, 7.304], [9.9, 5.67, 8.006], [2.621, 2.667, 10.122], [6.384, 5.974, 12.201], [10.489, 1.35, 7.288], [3.357, 1.663, 6.008], [0.728, 6.559, 11.649], [8.288, 2.269, 6.368], [4.757, 10.07, 14.392], [2.247, 6.198, 12.135], [8.398, 1.918, 15.6], [7.665, 7.751, 10.255], [9.252, 4.658, 5.518], [2.946, 2.609, 7.289], [0.332, 9.541, 5.857], [3.529, 3.271, 11.282], [2.288, 4.052, 7.617], [7.985, 3.82, 6.05], [8.599, 2.178, 9.004], [8.569, 1.366, 10.563], [4.647, 9.438, 7.089], [2.859, 10.461, 9.103], [0.233, 6.815, 5.835], [1.908, 10.267, 7.807], [6.268, 4.406, 8.293], [8.918, 1.454, 7.606], [4.84, 5.424, 5.686], [4.275, 8.607, 14.894], [10.433, 8.205, 8.084], [4.829, 5.589, 12.399], [6.525, 3.872, 9.749], [7.622, 9.087, 7.363], [8.959, 6.725, 9.965], [4.16, 0.255, 6.236], [5.475, 5.844, 8.26], [0.817, 0.484, 11.165], [4.175, 7.852, 6.842], [10.364, 5.351, 6.473], [8.543, 8.26, 6.31], [1.026, 4.237, 6.616], [3.488, 6.055, 13.208], [2.994, 4.796, 14.062], [4.233, 2.712, 5.092], [5.286, 3.052, 17.943], [5.255, 3.833, 5.707], [-0.125, 6.389, 17.948], [6.441, 1.173, 23.563], [6.624, 2.871, 19.512], [6.444, 4.672, 23.573], [1.189, 1.17, 23.563], [6.671, 4.05, 15.389], [2.485, 9.913, 23.194], [0.442, 1.179, 19.833], [6.628, 6.402, 19.455], [9.211, 2.92, 21.804], [7.782, 3.086, 17.636], [8.022, 8.667, 11.481], [7.902, 7.974, 19.349], [8.882, 8.172, 23.615], [6.489, 6.419, 21.611], [4.338, 1.205, 17.915], [2.784, 2.574, 18.336], [6.486, 9.922, 21.606], [1.16, 6.469, 19.506], [2.72, 10.359, 18.145], [0.611, 3.208, 14.267], [5.394, 8.128, 19.895], [6.49, 2.929, 21.609], [0.122, 8.165, 20.067], [9.157, 4.723, 18.253], [1.237, 6.416, 21.611], [2.488, 2.916, 23.197], [6.441, 8.174, 23.564], [6.929, 9.751, 19.325], [7.817, 4.638, 19.715], [7.737, 9.919, 23.19], [3.957, 9.915, 21.804], [-0.177, 1.17, 22.09], [7.738, 2.918, 23.194], [0.497, 1.064, 15.917], [7.738, 6.419, 23.196], [2.486, 6.414, 23.199], [-0.177, 8.169, 22.09], [3.631, 8.166, 23.621], [8.699, 8.254, 13.419], [3.636, 4.665, 23.623], [5.204, 6.188, 17.942], [5.072, 8.167, 22.093], [7.864, 6.139, 17.547], [3.96, 6.417, 21.81], [1.386, 9.884, 16.358], [1.189, 8.166, 23.566], [-0.174, 4.67, 22.094], [2.794, 4.891, 16.838], [1.341, 9.724, 19.538], [8.882, 1.167, 23.614], [9.209, 9.92, 21.798], [5.297, 4.631, 20.027], [3.63, 1.161, 23.617], [1.24, 2.926, 21.61], [6.967, 6.879, 13.393], [2.442, 4.845, 19.63], [2.422, 7.913, 19.039], [3.962, 4.555, 18.321], [5.077, 4.669, 22.097], [5.349, 7.931, 15.866], [1.244, 3.06, 19.487], [7.785, 1.15, 19.437], [3.962, 2.919, 21.81], [1.236, 9.917, 21.607], [8.885, 4.668, 23.617], [5.071, 1.167, 22.091], [8.103, 9.734, 17.55], [9.18, 8.049, 17.155], [1.193, 4.669, 23.572], [0.138, 9.717, 17.977], [9.21, 6.419, 21.807], [4.233, 8.223, 17.874], [9.268, 1.13, 17.594], [0.095, 3.251, 17.774], [1.618, 3.854, 12.591], [1.831, 3.156, 16.022], [8.384, 7.53, 15.391], [4.992, 2.039, 13.591], [5.719, 2.759, 11.704], [3.034, 8.816, 15.91], [0.147, 8.531, 15.814], [9.75, 1.417, 13.93], [8.677, 10.059, 13.846], [10.438, 7.582, 12.572], [5.133, 1.345, 19.89], [8.655, 4.35, 10.566], [5.439, 10.02, 17.984], [6.657, 6.21, 15.664], [3.828, 7.534, 13.761], [-0.077, 4.661, 19.948], [9.106, 2.492, 11.637]]}, "notes_on_the_results": {"known_limit": "Where our DFT code holds a lanthanide's 4f shell in the core, it uses pslibrary's PAW files with an added f projector. That projector was set by agreement with VASP, so a repeat in VASP isn't wholly independent. "}, "run_times": ["melt and quench of 2 cells with the learned potential PET-MAD, 64 runs (164 atoms): 2,499 to 4,549 s each on 4 vCPUs (AMD EPYC, Intel Xeon).", "r²SCAN relaxation in our DFT code, 127 runs (164 atoms): 147 to 1,082 s each on 16 vCPUs (AMD EPYC, Intel Xeon).", "HSE06 single point in our DFT code, 4 runs (164 atoms): 562 to 1,181 s each on 16 vCPUs (AMD EPYC, Intel Xeon)."]}